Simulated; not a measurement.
{"formula": "La2MnCuAs2O2", "space_group": "P-4m2", "property": "phonon spectrum", "method": {"name": "harmonic phonons by finite displacements in r²SCAN", "program": "The DFT code for the forces and phonopy 4.13 for the interpolation, with our own scripts for the force constants and sums", "known_error": "In our tests on crystals that r²SCAN makes magnetic metals, the highest optical frequency at Γ, without any longitudinal shift, was typically 4% from the measured one and at worst 19% (12 crystals), but it gave a stable ferromagnet (hcp Co) a large imaginary mode in two programs."}, "notes": ["The force constants are from frozen waves at 6 distinct wavevectors, on a superlattice that is at least 8 Å across.", "The electrons are smeared by 0.15 eV, which weakens any anomaly that comes from the Fermi surface.", "The sums over the modes are given whether or not the crystal survives to each temperature, and leave out anharmonicity, thermal expansion, the electrons' part and the spins' part.", "The k-points can move a metal's low modes far: in our tests a denser mesh raised one by half in one metal, and made a large imaginary one real in another.", "An instability that the Fermi surface causes between the calculated wavevectors could be missed, as could a weak one to a uniform strain.", "The Debye temperature is that of a Debye spectrum with the same mean frequency, and can lie far from the usual one, which rests on the sound waves.", "A negative frequency is an imaginary one.", "Wavevectors q are in the reciprocal axes of the conventional cell.", "The remaining notes are on the crystal's structure and ground state.", "r²SCAN can give a metal moments that are too large, or that the real one lacks, and can choose the wrong order."], "caution": "Some of these results are doubtful; see the notes after them.", "structure": {"cell": {"a": 4.099, "c": 8.883}, "sites": [["La", "2g", 0, 0.5, 0.3636], ["Mn", "1a", 0, 0, 0], ["Cu", "1b", 0.5, 0.5, 0], ["As", "2g", 0, 0.5, 0.8411], ["O", "1c", 0.5, 0.5, 0.5], ["O", "1d", 0, 0, 0.5]], "relaxed_in": "r²SCAN", "starting_structure": "a calculated one from the Open Quantum Materials Database"}, "values": {"has_imaginary_modes": false, "highest_frequency_cm-1": 514, "optical_frequencies_at_gamma_cm-1": [65, 65, 83, 100, 100, 121, 121, 131, 167, 172, 172, 197, 232, 233, 233, 302, 303, 303, 419, 423, 423], "frequencies_at_zone_boundary_cm-1": {"Z": [40, 40, 48, 48, 58, 70, 102, 102, 121, 121, 130, 150, 172, 172, 192, 233, 233, 238, 300, 302, 302, 414, 423, 423], "M": [67, 95, 100, 100, 114, 118, 122, 122, 134, 134, 155, 163, 164, 201, 203, 221, 229, 229, 280, 282, 282, 286, 513, 513], "A": [68, 99, 102, 102, 114, 115, 124, 124, 133, 133, 154, 162, 164, 201, 201, 222, 229, 229, 280, 282, 282, 286, 514, 514], "X": [68, 81, 81, 87, 88, 90, 101, 103, 121, 121, 162, 166, 174, 180, 180, 228, 234, 237, 314, 317, 366, 366, 452, 453], "R": [70, 81, 82, 88, 88, 89, 101, 102, 122, 124, 162, 166, 174, 180, 184, 226, 234, 239, 316, 320, 366, 366, 450, 451]}, "dispersion_cm-1": {"(ζ, 0, 0)": {"ζ = 0": [0, 0, 0, 65, 65, 83, 100, 100, 121, 121, 131, 167, 172, 172, 197, 232, 233, 233, 302, 303, 303, 419, 423, 423], "ζ = 1/8*": [-15, 29, 49, 69, 71, 82, 100, 104, 120, 130, 135, 163, 172, 172, 193, 230, 233, 234, 290, 308, 332, 404, 419, 435], "ζ = 1/4*": [21, 54, 66, 79, 85, 94, 98, 111, 116, 128, 156, 159, 172, 173, 185, 228, 233, 236, 287, 322, 378, 379, 407, 451], "ζ = 3/8*": [56, 67, 71, 86, 90, 95, 104, 110, 118, 125, 156, 169, 174, 175, 180, 228, 234, 237, 295, 342, 346, 389, 424, 460], "ζ = 1/2": [68, 81, 81, 87, 88, 90, 101, 103, 121, 121, 162, 166, 174, 180, 180, 228, 234, 237, 314, 317, 366, 366, 452, 453]}, "(ζ, ζ, 0)": {"ζ = 0": [0, 0, 0, 65, 65, 83, 100, 100, 121, 121, 131, 167, 172, 172, 197, 232, 233, 233, 302, 303, 303, 419, 423, 423], "ζ = 1/8": [36, 41, 62, 70, 78, 79, 102, 104, 123, 132, 134, 151, 172, 173, 185, 228, 234, 235, 295, 304, 371, 384, 408, 453], "ζ = 1/4*": [36, 61, 76, 86, 88, 102, 114, 123, 127, 140, 155, 167, 171, 172, 181, 225, 234, 234, 262, 332, 353, 367, 427, 480], "ζ = 3/8*": [66, 83, 92, 98, 98, 107, 124, 128, 130, 138, 156, 166, 167, 192, 193, 222, 231, 231, 261, 305, 312, 314, 491, 505], "ζ = 1/2": [67, 95, 100, 100, 114, 118, 122, 122, 134, 134, 155, 163, 164, 201, 203, 221, 229, 229, 280, 282, 282, 286, 513, 513]}, "(0, 0, ζ)": {"ζ = 0": [0, 0, 0, 65, 65, 83, 100, 100, 121, 121, 131, 167, 172, 172, 197, 232, 233, 233, 302, 303, 303, 419, 423, 423], "ζ = 1/8*": [12, 12, 17, 63, 63, 83, 101, 101, 121, 121, 131, 165, 172, 172, 196, 233, 233, 233, 301, 303, 303, 418, 423, 423], "ζ = 1/4*": [23, 23, 34, 59, 59, 80, 102, 102, 121, 121, 131, 160, 172, 172, 194, 233, 233, 235, 301, 303, 303, 416, 423, 423], "ζ = 3/8*": [33, 33, 49, 53, 53, 75, 102, 102, 121, 121, 130, 153, 172, 172, 193, 233, 233, 237, 301, 302, 302, 414, 423, 423], "ζ = 1/2": [40, 40, 48, 48, 58, 70, 102, 102, 121, 121, 130, 150, 172, 172, 192, 233, 233, 238, 300, 302, 302, 414, 423, 423]}}, "density_of_states": {"bin_width_cm-1": 40, "percent_of_modes": [2, 10, 19, 15, 16, 13, 2, 5, 6, 4, 2, 4, 2]}, "mean_frequency_cm-1": 196, "mean_frequency_by_element_cm-1": {"La": 129, "Mn": 179, "Cu": 119, "As": 145, "O": 362}, "debye_temperature_of_the_mean_frequency_K": 377, "widest_gap_cm-1": 20, "branch_groups": [{"branches": 15, "range_cm-1": [0, 203], "kinetic_energy_percent": {"La": 39, "As": 32, "Cu": 20}}, {"branches": 3, "range_cm-1": [221, 239], "kinetic_energy_percent": {"Mn": 59, "As": 37}}, {"branches": 6, "range_cm-1": [259, 514], "kinetic_energy_percent": {"O": 97}}], "zero_point_energy_meV_per_atom": 36.5, "vibrational_free_energy_meV_per_atom": {"50 K": 36, "100 K": 32, "200 K": 14, "298 K": -15, "600 K": -144, "1000 K": -374}, "vibrational_entropy_J_per_K_mol_atoms": {"50 K": 3.8, "100 K": 11.1, "200 K": 23.5, "298 K": 32.2, "600 K": 48.7, "1000 K": 61.3}, "isochoric_heat_capacity_J_per_K_mol_atoms": {"50 K": 7.0, "100 K": 14.4, "200 K": 20.6, "298 K": 22.7, "600 K": 24.3, "1000 K": 24.7}, "isochoric_specific_heat_at_298_K_J_per_g_K": 0.314, "mean_on_site_force_constant_N_per_m": {"La": 166, "Mn": 118, "Cu": 61, "As": 107, "O": 130}, "rms_displacement_along_one_axis_at_298_K_Å": null, "rms_displacement_along_one_axis_at_0_K_Å": null, "rms_displacement_by_axis_at_298_K_Å": null}, "ground_state": {"method": "r²SCAN", "program": "dft", "energy_above_hull_meV_per_atom": 0, "magnetic_order": "ferromagnetic", "kind_of_order_is_decided_in_this_method": false}, "notes_on_the_results": {"notes": ["No mode is imaginary at the wavevectors that were calculated. Between them the interpolation dips to 21i cm⁻¹ in a few modes, which is probably its own error. Calculated directly at q = (1/8, 1/8, 0), where it gave 21i, the lowest mode is 36 cm⁻¹.", "The zone's boundary is listed only where a wave doubles the cell. The softest mode there has 82% of its kinetic energy on La, and moves the atoms mostly perpendicular to c.", "The displacements are unsettled and may be far off, and the sums at 50 to 200 K are less sure than the rest, since they rest on the longest waves, which the interpolation makes too soft.", "The forces are those of its calculated ferromagnetic order at 0 K.", "The dispersion's lines are in the reciprocal axes of the conventional cell, and run from Γ up to the wave that doubles the primitive cell. A point with * is interpolated, which is least sure for the lowest branches, and can make a real mode imaginary. On a superlattice under 10 Å across, a low mode with * can be off by half or more, as one was in our test of HfVGe. Here the interpolation may well make the lowest modes too soft.", "The remaining notes are on the crystal's structure and ground state.", "The magnetic order is undecided, since the lowest states are too close to rank with confidence."]}, "run_times": {"this_property": ["r²SCAN single point (8 atoms, 576 k-points, spin-polarised): 57 s on 4 vCPUs (AMD EPYC).", "r²SCAN single point, 47 runs (spin-polarised): from 42 s (8 atoms, 576 k-points) to 17 min (64 atoms, 84 k-points) on 16 vCPUs (AMD EPYC), summing to 2.2 h.", "phonopy, phonon spectrum and thermal properties from given force constants (8 atoms): 2 s on 4 vCPUs (AMD EPYC).", "phonopy, phonon density of states from given force constants (8 atoms): 2 s on 4 vCPUs (AMD EPYC).", "phonopy, phonon dispersion from given force constants (8 atoms): 2 s on 4 vCPUs (AMD EPYC).", "Together these used 36 vCPU-hours."]}}